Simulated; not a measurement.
{"formula": "CsCdF3", "space_group": "Pm-3m", "property": "infrared spectrum", "method": {"name": "r²SCAN, from the harmonic vibrations at Γ and the Born charges", "program": "dft", "known_error": "In our tests of r²SCAN on 200 measured infrared and Raman lines of 41 crystals, half of the frequencies were within 1.6% and nine in ten within 7%, soft ones worst, but no intensity was compared with a measurement."}, "notes": ["By symmetry, the optical modes are 3T1u, seen in infrared spectra alone; and T2u, seen in neither.", "Only a few kinds of bond are examined in naming a mode's motion, so it may also stretch others.", "The lines are at their harmonic, transverse frequencies. Stability away from Γ wasn't calculated. Intensities are areas, averaged over directions and for a mole of the formula as it's written. A relative one has the largest as 100, and is null where symmetry forbids the line. Only the main shares of the kinetic energy are given.", "The remaining notes are on the crystal's structure and ground state.", "The gap of a halide in r²SCAN is typically 25 to 35% too narrow, by our tests."], "caution": "Some of these results are doubtful; see the notes after them.", "values": {"infrared_active_lines": 3, "strongest_line_cm-1": 149, "its_intensity_km_per_mol": 510, "total_intensity_km_per_mol": 974, "highest_polar_longitudinal_frequency_cm-1": 429, "lines": [{"frequency_cm-1": 84, "symmetry": "T1u", "relative_intensity": 5, "raman_active": false, "kinetic_energy": "Cs 55%, Cd 37%"}, {"frequency_cm-1": 130, "symmetry": "T2u", "relative_intensity": null, "raman_active": false, "kinetic_energy": "F 100%"}, {"frequency_cm-1": 149, "symmetry": "T1u", "relative_intensity": 100, "raman_active": false, "kinetic_energy": "F 82%, Cd 16%"}, {"frequency_cm-1": 375, "symmetry": "T1u", "relative_intensity": 86, "raman_active": false, "kinetic_energy": "F 91%", "motion": "stretches Cd–F"}]}, "structure": {"cell": {"a": 4.476}, "sites": [["Cs", "1a", 0, 0, 0], ["Cd", "1b", 0.5, 0.5, 0.5], ["F", "3c", 0, 0.5, 0.5]], "relaxed_in": "r²SCAN", "starting_structure": "a calculated one from the Materials Project"}, "ground_state": {"method": "r²SCAN", "program": "dft", "energy_above_hull_meV_per_atom": 0, "magnetic_order": "none"}, "notes_on_the_results": {"notes": ["The second strongest line, at 375 cm⁻¹, is 86% as strong as the strongest, so a small error could make them change places.", "The Born charges, as means over directions and each element's atoms, are 1.34 for Cs, 2.44 for Cd and −1.26 for F. A line's dipole needn't follow from the mean Born charges, since their principal values run from −1.71 to −1.04 for F. A flat surface's strongest phonon polariton, at which the permittivity is −1, lies at 412 cm⁻¹, and most of its motion is that of lines of higher frequency than the one at 149 cm⁻¹."]}, "run_times": {"this_property": ["r²SCAN DFPT Γ-point phonons, permittivity and Born charges with their ground state (5 atoms, 5×5×5 k-mesh, further k-points of its own for the field's response): 18 s on 4 vCPUs (AMD EPYC)."]}}